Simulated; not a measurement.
{"property": "binding energies and charge levels of a defect pair", "host": "diamond", "formula": "C", "space_group": "Fd-3m", "defect": "As on a site of C next to Si on a site of C", "symbol": "As_C–Si_C", "method": "The defects' values and the gaps are calculated by DFT, and not measured. The main ones are the hybrid HSE06's, with r²SCAN's beside them where those were obtained. The program is the DFT code, a plane-wave PAW code, at 420 eV, with one mean-value k-point in each supercell. In every functional the cell is held at r²SCAN's lattice, and the host's sites and the distances between them are r²SCAN's. At each charge r²SCAN relaxed many starts in the small cell (sites, bonds made or broken, spins and random moves), and the best of those in the main cell. HSE06 then relaxed the best few at the charges that might be stable, with further starts where a carrier might settle on one atom. In the main cell the lowest states' energies add r²SCAN's change from that k-point to a 2×2×2 mesh. Charged cells have Kumagai and Oba's correction (Phys. Rev. B 89, 195205), by our own code, with the static permittivity. Band edges are the perfect crystal's in the same functional, a hybrid's from a coarse mesh plus r²SCAN's change to a fine one, and they aren't shifted to the measured gap. As a check of the size, r²SCAN's lowest structures were relaxed again in the large cell. There is no spin–orbit coupling, dispersion term or vibrational energy. Each run's spin is collinear and fixed. Open shells with no net spin were tried only on dangling bonds in a covalent crystal, or where some moments had turned over by themselves. Holes on separate anions were mostly tried only with parallel spins, so their net spin is undecided.", "known_error": "Against 60 measured levels of pairs, most of them in Si and none a deep one in an oxide, this method's HSE06 missed by 0.09 eV on average and by at most 0.42, so close levels or spins may be in the wrong order, and 14 of the 60 came out metastable or at or beyond a band's edge. Against 18 measured binding energies HSE06 missed by 0.21 eV on average and by at most 0.74, nearly always binding too strongly. Other functionals' values weren't checked against measurements. Levels in wide-gap oxides and nitrides are probably less sure, since they move with the share of exact exchange. The large cell moved about 95% of r²SCAN's levels and bindings by 0.09 eV or less, though it tends to move a layered host's further. Searching 61 defects again, with three times the random moves, found a lower state in HSE06 for 5 of them, by 0.2 to 0.5 eV, and at 7 of 183 stable charges.", "definitions": "The two parts are nearest neighbours of their kinds of site, and an interstitial lies beside its partner or on an atom beside it. A binding energy is the separate parts' energy less the pair's, so it's positive where they attract. At a fixed charge the parts share it in the cheapest way that their counted states allow, which may leave a hole (h⁺) or an electron (e⁻) to the crystal. At a given Fermi level each has its own stable charge, and electrons come and go at that level. A neutral defect is the lowest of its neutral state and its charged ones with their carriers given to the crystal, at the band's edge or self-trapped. Each charge has the lowest sites, shape and spin that were found for it, so a level may join states on unlike sites. Levels are thermodynamic. Stable charges, structures and unlabelled values are HSE06's. A level at or just beyond an edge is of a localised state, and may lie inside the real gap, above all where HSE06's is too narrow. Another functional's values are for the same charges, from its own valence band, and may lie outside its own gap. They're left out where no such state was obtained in it, or its lowest isn't counted. A state isn't counted if a carrier has over 30% of its weight spread on the far half of the atoms, so shallow, hydrogen-like levels are missing, and such a donor or acceptor shows as charged across the gap. Nor is one in which the host breaks down at an extreme charge, by joining its anions with more holes than the parts bring or by further atoms leaving their sites, though most that have a milder charge's shape do count, as do most pairs with v_O at +2. Such states weren't searched in full. A state's energy is its cell's less the perfect cell's, with its electrons exchanged at the valence band's top and no reservoir for its atoms. Its nearest atoms are in Å from its middle. An atom's moment is the spin in its share of the cell, which can be a neighbour's dangling bond's. A small v is a vacancy.", "notes_with_values_in_HSE06_unless_they_name_another_method": [], "band_gap_eV": {"HSE06": 5.3, "r2SCAN": 4.36}, "binding_energies": {"at_fixed_charge": [{"reaction": "As_C(+1) + Si_C(0) → As_C–Si_C(+1)", "binding_eV": {"HSE06": -1.95, "r2SCAN": -1.96, "r2SCAN_in_the_large_cell": -1.91}}, {"reaction": "As_C(0) + Si_C(0) + e⁻ → As_C–Si_C(-1)", "binding_eV": {"HSE06": -0.63}}], "by_fermi_level_in_HSE06": [{"fermi_level": "the valence band's top", "reaction": "As_C(+1) + Si_C(0) → As_C–Si_C(+1)", "binding_eV": {"HSE06": -1.95}}, {"fermi_level": "mid-gap", "reaction": "As_C(+1) + Si_C(0) → As_C–Si_C(+1)", "binding_eV": {"HSE06": -1.95}}, {"fermi_level": "the conduction band's bottom", "reaction": "As_C(0) + Si_C(0) + e⁻ → As_C–Si_C(-1)", "binding_eV": {"HSE06": -0.63}}], "between_neutral_defects_in_HSE06": {"binding_eV": {"HSE06": -1.72}, "with_their_carriers_in_the_crystal": []}, "further_apart_in_r2SCAN": {"charge": 1, "about": "Some pairings beyond nearest neighbours, on the nearest pair's kinds of site, each relaxed once at its spin, with no search. A negative energy means that it's bound more strongly.", "pairings": [{"sites_apart_Å": 2.52, "energy_above_the_nearest_pair_eV": {"r2SCAN": -2.02}}, {"sites_apart_Å": 2.95, "energy_above_the_nearest_pair_eV": {"r2SCAN": -2.13}}, {"sites_apart_Å": 3.56, "energy_above_the_nearest_pair_eV": {"r2SCAN": -1.96}}]}}, "stable_charges_in_HSE06": [1, -1], "charge_transition_levels": [{"transition": "(+1/-1)", "above_valence_band_eV": {"HSE06": 4.54, "r2SCAN": 3.95, "r2SCAN_in_the_large_cell": 3.93}, "below_conduction_band_in_HSE06_eV": 0.77}], "levels_of_metastable_charges_between": [{"transition": "(+1/0)", "above_valence_band_eV": {"HSE06": 4.86, "r2SCAN": 4.12}, "below_conduction_band_in_HSE06_eV": 0.44}, {"transition": "(0/-1)", "above_valence_band_eV": {"HSE06": 4.22, "r2SCAN": 3.78}, "below_conduction_band_in_HSE06_eV": 1.09}], "parts_alone": {"As_C": {"stable_charges_in_HSE06": [1, 0], "charge_transition_levels": [{"transition": "(+1/0)", "above_valence_band_eV": {"HSE06": 5.09, "r2SCAN": 4.33, "r2SCAN_in_the_large_cell": 4.23}, "below_conduction_band_in_HSE06_eV": 0.21}]}, "Si_C": {"stable_charges_in_HSE06": [0], "charge_transition_levels": []}}, "states": [{"method": "HSE06, with r²SCAN's change to the finer mesh in its energy", "charge": 1, "stable_for_fermi_levels_eV": [0.0, 4.54], "net_spin_μB": 0, "structure": "One Si lies 0.36 Å from a 4-fold site of C, with 3 C at 1.70 Å and 1 As at 2.01 Å. One As lies on a 4-fold site of C, with 3 C at 1.76 Å and 1 Si at 2.01 Å. Those two atoms are 2.01 Å apart.", "energy_eV": {"HSE06": -4979.923}, "of_which_Kumagai_Oba_correction_eV": 0.548, "nearest_atoms": ["Si -0.58 -0.58 0.58", "As 0.58 0.58 -0.58", "C -1.41 -1.41 -0.65", "C 0.65 -1.41 1.41", "C -1.41 0.65 1.41", "C -0.51 1.56 -1.56", "C 1.56 1.56 0.51", "C 1.56 -0.51 -1.56"]}, {"method": "HSE06, with r²SCAN's change to the finer mesh in its energy", "charge": 0, "stable_for_fermi_levels_eV": null, "net_spin_μB": 1, "structure": "One Si lies 0.49 Å from a 4-fold site of C, with 6 C at 1.71 to 2.22 Å and 1 As at 2.05 Å. One As lies on a 4-fold site of C, with 3 C at 1.77 Å and 1 Si at 2.05 Å. Those two atoms are 2.05 Å apart. Its largest moments, in μB, are 0.21 on Si.", "energy_eV": {"HSE06": -4975.062}, "of_which_Kumagai_Oba_correction_eV": 0}, {"method": "HSE06, with r²SCAN's change to the finer mesh in its energy", "charge": -1, "stable_for_fermi_levels_eV": [4.54, 5.3], "net_spin_μB": 0, "structure": "One Si lies 0.75 Å from a 4-fold site of C, with 4 C at 1.64 to 1.87 Å and 1 As at 2.12 Å. One As lies on a 4-fold site of C, with 4 C at 1.80 to 2.19 Å and 1 Si at 2.12 Å. Those two atoms are 2.12 Å apart. Of the host's other atoms, these have drawn apart: C–C from 1.54 to 2.35 Å.", "energy_eV": {"HSE06": -4970.847}, "of_which_Kumagai_Oba_correction_eV": 0.068, "nearest_atoms": ["Si -0.66 0.66 -0.51", "As 0.66 -0.66 0.51", "C -0.83 0.83 1.11", "C -1.20 -0.80 -1.34", "C 0.80 1.20 -1.34", "C 1.77 0.27 1.58", "C -0.27 -1.77 1.58", "C 1.78 -1.78 -0.41", "C -1.98 1.98 -0.59"]}], "search": {"charges_tried": [-3, -2, -1, 0, 1, 2, 3], "r2SCAN_relaxations_in_the_small_cell": 361, "r2SCAN_relaxations_in_the_main_cell": 17, "HSE06_relaxations": 5}, "host_crystal": {"lattice": "relaxed in r²SCAN", "primitive_cell_Å": ["0.0000 1.7800 -1.7800", "-1.7800 -1.7800 0.0000", "0.0000 1.7800 1.7800"], "atoms_Å": ["C -1.3350 0.4450 -1.3350", "C -0.4450 1.3350 1.3350"], "static_permittivity_in_r2SCAN_xx_yy_zz": [5.8, 5.8, 5.8], "supercells": {"small": {"atoms": 96, "nearest_image_Å": 8.7}, "main": {"atoms": 216, "nearest_image_Å": 10.7, "matrix": [[-3, 0, 3], [-3, 0, -3], [-3, -6, -3]], "k_point": [0.23, -0.23, -0.25]}, "large": {"atoms": 512, "nearest_image_Å": 14.2}}}, "run_times": ["search of many r²SCAN relaxations, four at a time, in the small cell, 10 runs (96 atoms): 265 to 787 s each on 16 vCPUs (AMD EPYC).", "r²SCAN relaxation, in the main cell, 21 runs: 29 to 128 s each on 8 vCPUs (AMD EPYC, Intel Xeon).", "HSE06 band edges, in the primitive cell (2 atoms): 8 s on 32 vCPUs (AMD EPYC).", "r²SCAN band edges, in the primitive cell, 2 runs (2 atoms): 6 to 27 s each on 32 vCPUs (AMD EPYC).", "HSE06 relaxation, in the main cell, 6 runs: 4 to 12 s each on one H100.", "r²SCAN single point, in the main cell on 2×2×2 k-points, 14 runs: 36 to 104 s each on 16 vCPUs (AMD EPYC).", "r²SCAN single point, in the main cell, 4 runs: 23 to 47 s each on 8 vCPUs (AMD EPYC).", "r²SCAN relaxation, in the large cell: 44 s on 32 vCPUs (AMD EPYC).", "r²SCAN relaxation, in the large cell, 2 runs: 5 to 6 s each on one H100."]}